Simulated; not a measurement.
{"formula": "HfPt7Ge2", "space_group": "I4/mmm", "property": "optical response and colour of a metal", "method": {"name": "r²SCAN", "program": "dft", "known_error": "In our tests on 21 metals, its reflectance near 633 nm missed the measured one by 4 percentage points in the median, but by 19 to 28 in copper, TiN and AuAl₂, and in an earlier test by 38 in VN."}, "notes": ["The spectrum is that of independent particles, without local fields or spin–orbit coupling. The free electrons' damping isn't calculated, but taken as 0.1 eV. The transitions between bands are smeared by 0.1 eV, and their lifetimes, which would smooth peaks and dips, are left out.", "A reflectance is a flat surface's at normal incidence, and the colour is that of its mirror reflection in daylight. They and ε are means over polarisations. The film is free-standing and has that mean ε, and the sunlight is AM1.5G. The sphere is far smaller than the wavelength, and a value for a range is a mean over photon energy.", "The lowest plasmon is taken as the first energy at which ε₁ rises through zero with an ε₂ under 2, or under 5 if that zero is sharp. The strongest peak of energy loss can lie far higher. Over 8 eV ε₁ often grazes zero, so the plasmon can be many eV wide, and another zero could have counted. Its energy hasn't been tested against measurement."], "values": {"unscreened_plasma_energy_of_free_electrons_eV": 4.26, "least_unscreened_plasma_energy_over_polarisations_eV": 3.87, "polarisation_of_plasmon_and_onset": "across c", "lowest_plasmon_eV": 21.15, "interband_onset_eV": null, "reflectance_percent": {"450 nm": 59, "550 nm": 58, "633 nm": 55, "650 nm": 53}, "permittivity_at_633_nm": {"ε1": 16, "ε2": 30}, "interband_ε2": {"0.5 eV": 28, "0.75 eV": 26, "1 eV": 23, "1.25 eV": 19, "1.5 eV": 23, "2 eV": 32, "3 eV": 19, "5 eV": 8.9}, "colour_CIELAB": {"L*": 80, "a*": -1, "b*": -1, "C*": 2}, "sunlight_absorbed_by_an_opaque_piece_percent": 44, "daylight_through_a_10_nm_film_percent": 14, "width_of_hyperbolic_range_eV": 0.0, "absorption_of_a_small_sphere_in_water_um2_per_um3": {"400 to 700 nm": 9.6, "700 to 1350 nm": 4.7}, "mean_interband_ε2_from_800_to_2500_nm": 23}, "structure": {"cell": {"a": 4.022, "c": 20.251}, "sites": [["Hf", "2a", 0, 0, 0], ["Pt", "2b", 0, 0, 0.5], ["Pt", "4d", 0, 0.5, 0.25], ["Pt", "8g", 0, 0.5, 0.0984], ["Ge", "4e", 0, 0, 0.3256]], "relaxed_in": "r²SCAN", "starting_structure": "a guess, made by putting other elements into another crystal's structure, and relaxing or resizing it with learned potentials"}, "ground_state": {"method": "r²SCAN", "program": "dft", "energy_above_hull_meV_per_atom": 17, "magnetic_order": "none"}, "notes_on_the_results": {"notes": ["The free electrons' plasma energy is 4.26 eV (4.4 across c and 3.9 along c). The plasmon is given for light polarised across c, where the crystal conducts best. That polarisation's ε₁ first rises through zero at 0.92 eV, but with an ε₂ of 26 that is too damped to count as a plasmon. The lowest zero that is sharp, or has little loss, is the plasmon at 21.15 eV.", "Up to 8 eV, the mean ε₂ of the transitions between bands has a local peak of 33 at 2.1 eV. For light polarised across c, the ε₂ of the transitions between bands is already over 1 at 0.3 eV, the lowest energy that is looked at, so no onset is given. A clear window, in which it stays under 1 just above the plasmon, is looked for only where the plasmon lies under 5 eV.", "At 633 nm, depending on the polarisation, it reflects 52% across c and 61% along c, a contrast of 9 points.", "The absorption of a small sphere of it in water has no strong, clear peak between 0.5 and 5 eV, but rises to 52 μm² per μm³ by 5 eV. The sphere's plasmon needs ε₁ near −3.5 and a small ε₂.", "From 4.41 eV to 5.33 eV, ε₁ is negative for one polarisation and positive for another, and that is the widest of several such stretches. But to count as hyperbolic it has to be larger in size than ε₂ in both, and no such range is 0.05 eV wide. Within that stretch it comes nearest at 4.84 eV, where ε is −2.1 + 9.0i across c and 1.9 + 7.8i along c."]}, "run_times": {"this_property": ["r²SCAN single point with independent-particle optics (10 atoms, 512 k-points, 181 bands, k·p interpolation between the k-points): 3.0 min on 4 vCPUs (AMD EPYC)."]}}